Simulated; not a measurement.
{"formula": "La4GeBi", "space_group": "P2_1/m", "property": "relaxed structure and formation energy", "method": {"name": "r²SCAN", "program": "our DFT code", "known_error": "On alloys and other crystals with few anions or none in our tests, it missed measured formation enthalpies by 0.05 eV per atom and volumes by 1.5% on average. Its competing phases and elements may have used any of our builds. Put on one zero, their energies agreed within 0.13 meV per atom in nine of ten, but about one magnetic run in fifty ended in another state."}, "notes": ["DFT took every step of the relaxation. No distortion of lower symmetry was looked for, except any that an order of spins or orbitals brings, so the crystal may be unstable against one.", "The values with spin–orbit coupling rest on a further run, with no atom moved and the spins started along c. All the others leave it out. In our tests on six compounds, our DFT code and VASP differed by 0.01 eV per atom on average in the coupling's effect on the formation energy.", "The hull is built from a list of measured and predicted phases of these elements, in the same method. Most of those were relaxed by a learned potential and then loosely by DFT, which in a few left the potential's cell as it was.", "Without spin–orbit coupling, which lowers free atoms of Tl, Pb, Bi and Po, the cohesive energy is too high.", "The states at the Fermi level are averaged over about 0.1 eV.", "A label such as La1 counts that element's sites, in the structure's order.", "The formation energy is relative to double hcp La, diamond Ge and rhombohedral Bi.", "Our list of phases has no other structure of this formula, so none was compared.", "r²SCAN can give a metal moments that are too large, or that the real one lacks, and can choose the wrong order."], "caution": "Some of these results are doubtful; see the notes after them.", "structure": {"cell": {"a": 6.15, "b": 7.019, "c": 9.194, "beta": 103.07}, "sites": [["La", "2e", 0.1554, 0.25, 0.0453], ["La", "2e", 0.7937, 0.25, 0.6436], ["La", "4f", 0.3173, 0.5283, 0.7456], ["Ge", "2e", 0.6456, 0.25, 0.9481], ["Bi", "2e", 0.2251, 0.25, 0.4191]], "relaxed_in": "r²SCAN", "before_relaxation": {"source": "a calculated one from the Alexandria database", "space_group": "P2_1/m", "cell": {"a": 6.096, "b": 6.969, "c": 9.218, "beta": 101.96}, "sites": [["La", "2e", 0.164, 0.25, 0.0488], ["La", "2e", 0.7879, 0.25, 0.637], ["La", "4f", 0.3162, 0.524, 0.7499], ["Ge", "2e", 0.6548, 0.25, 0.9477], ["Bi", "2e", 0.2234, 0.25, 0.4194]]}}, "values": {"formation_energy_eV_per_atom": -0.758, "energy_above_hull_meV_per_atom": 93, "cohesive_energy_eV_per_atom": 4.41, "band_gap_eV": 0.0, "states_at_fermi_level_per_eV_per_atom": 0.73, "unenhanced_sommerfeld_coefficient_mJ_per_K2_per_mol_of_atoms": 1.72, "density_g_per_cm3": 7.19, "volume_Å3_per_atom": 32.22, "magnetic_order": "antiferromagnetic", "kind_of_order_is_decided_in_this_method": true, "net_moment_μB_per_formula_unit": 0.0, "formation_energy_with_spin_orbit_eV_per_atom": -0.746, "band_gap_with_spin_orbit_eV": 0.0, "states_at_fermi_level_with_spin_orbit_per_eV_per_atom": 0.73, "dimensions_of_bonding": 3, "is_polar": false, "nearest_neighbours_Å": {"La–Ge": 3.06, "La–Bi": 3.37}, "neighbours": {"La1": "4 Ge (1 at 3.06, 1 at 3.33 and 2 at 3.71 Å), 1 Bi at 3.37 Å and 7 La at 3.69 to 3.99 Å", "La2": "1 Ge at 3.13 Å, 4 Bi (2 at 3.55, 1 at 3.64 and 1 at 3.71 Å) and 7 La at 3.70 to 3.86 Å", "La3": "2 Ge at 3.11 and 3.18 Å, 7 La (1 at 3.11 and 6 at 3.69 to 3.91 Å) and 3 Bi (1 at 3.52, 1 at 3.68 and 1 at 3.82 Å)", "Ge": "9 La at 3.06 to 3.71 Å", "Bi": "11 La at 3.37 to 3.82 Å"}, "lowest_mixture_of_other_formulas": [{"formula": "La5GeBi2", "space_group": "Pnma", "share_of_atoms": 0.667, "formation_energy_eV_per_atom": -0.986, "structure_is_by_analogy": true}, {"formula": "La7Ge3", "space_group": "P6_3mc", "share_of_atoms": 0.278, "formation_energy_eV_per_atom": -0.696, "structure_is_from": "Alexandria"}, {"formula": "La", "share_of_atoms": 0.056}], "energy_above_that_mixture_meV_per_atom": 93, "lower_form_from_a_second_start": {"space_group": "P2_1/m", "cell": {"a": 7.112, "b": 6.609, "c": 9.574, "beta": 115.89}, "sites": [["La", "2e", 0.1838, 0.25, 0.1082], ["La", "2e", 0.7033, 0.25, 0.5938], ["La", "4f", 0.2949, 0.5014, 0.7925], ["Ge", "2e", 0.7155, 0.25, 0.9181], ["Bi", "2e", 0.1686, 0.25, 0.4496]]}}, "notes_on_the_results": {"notes": ["Started from a learned potential's guess instead, DFT relaxes the crystal into another form, with space group P2_1/m and 33.74 Å³ per atom, which is 24 meV per atom lower, and which the energy above the hull doesn't count. That form is antiferromagnetic, with moments of up to 0.16 μB within atomic spheres.", "Neighbours in that form: La1 has 3 Ge (1 at 3.02 and 2 at 3.41 Å), 1 Bi at 3.32 Å and 4 La (2 at 3.78 and 2 at 3.82 Å). La2 has 1 Ge at 3.07 Å, 4 Bi (1 at 3.43, 2 at 3.50 and 1 at 4.10 Å) and 8 La at 4.05 to 4.24 Å. La3 has 2 Ge at 3.16 and 3.25 Å, 8 La (2 at 3.29 to 3.32 and 6 at 3.76 to 4.25 Å) and 2 Bi at 3.43 and 3.50 Å. Ge has 8 La at 3.02 to 3.41 Å. Bi has 9 La (8 at 3.32 to 3.50 and 1 at 4.10 Å).", "The other values and the later notes are of the crystal, and not of that form.", "Against the structure on which the magnetic orders were first compared, the lowest one's relaxation strains the crystal by up to 1.6% and shifts atoms by up to 0.07 Å."]}, "run_times": {"relaxation_and_ground_state": ["The learned potential PET-MAD, first guess at the structure, which DFT may not use (12 atoms): 13 s on 4 vCPUs (AMD EPYC).", "Our DFT code, r²SCAN single point, 4 runs (12 atoms): from 28 s (80 k-points, light settings) to 74 s (24 k-points, spin-polarised) on 4 vCPUs (Intel Xeon), summing to 3.1 min.", "Our DFT code, r²SCAN single point, 90 runs (spin-polarised): from 15 s (12 atoms, 90 k-points, light settings) to 3.4 min (24 atoms, 48 k-points, light settings) on 16 vCPUs, summing to 88 min.", "Our DFT code, r²SCAN relaxation, 7 runs (spin-polarised): from 52 s (12 atoms, 96 k-points, 6 steps) to 2.0 min (24 atoms, 120 k-points, 6 steps) on 16 vCPUs, summing to 9.2 min.", "Our DFT code, r²SCAN single point with band energies (12 atoms, 240 k-points, bands at 182 k-points, spin-polarised): 4.9 min on 16 vCPUs (Intel Xeon).", "Our DFT code, r²SCAN single point with density of states (12 atoms, 48 k-points, 384-point k-mesh for the density of states, spin-polarised): 2.0 min on 16 vCPUs (Intel Xeon).", "Our DFT code, r²SCAN+SOC single point with density of states (12 atoms, 48 k-points, 384-point k-mesh for the density of states): 5.7 min on 16 vCPUs (Intel Xeon).", "Together these used 29 vCPU-hours."]}}